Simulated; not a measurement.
{"material": "amorphous SiO₂/largely crystalline HfO₂ with an oxide layer of 75% Dy and 25% Lu", "family": "dipole layers between amorphous silica and largely crystalline hafnia", "design": {"dopant": "Dy", "codopant": "Lu", "share": 25}, "added_cations_1e14_per_cm2": {"Dy": 5.44, "Lu": 1.81}, "method": "Learned potentials made this structure. NEP89 quenched the two films, and PET-MAD relaxed them, and then, with every mass set to 25 u, melted the middle of the stack at 5000 K, held it at 3200 K for 4.5 ps, cooled it to 1400 K in 9 ps and then to 100 K, and relaxed it. r²SCAN in our DFT code at 500 eV (PAW, Γ point, dipole correction) then relaxed it for up to 12 steps, towards 0.12 eV/Å. Atoms tagged 0 stayed where the potentials put them, and those tagged 2 moved as one body. The undoped stacks' and crystalline oxides' values were calculated beforehand in our DFT code, with the same PAW files. A threshold shift is the vacuum step of a blank, which is the same stack with a layer of HfO₂, less this stack's. The learned potential is poor for open 4f shells, so it melted Y in place of Dy, and only the DFT relaxation tells the two apart. There Dy is trivalent, with its 4f electrons held in the core, so their levels are left out of the gap.", "check_against_measurements": "This method missed its check: for six elements, differences between mean shifts were 0.32 V off, where 0.25 was allowed and predicting no change gives 0.44. That supports a large change's direction, and not its size. The other quantities are unchecked. Measured with Dy alone, in other stacks: about −0.25 V from a 1 nm cap, of which an unknown share reached the interface (Van Elshocht et al., Journal of Vacuum Science and Technology B 27, 209, 2009). No measured shift was compared for Lu.", "limits": "There is no silicon channel, gate metal or fixed charge, and the layer was put at the interface by hand. The potentials have no explicit long-range electrostatics. PET-MAD's energies favour large dipoles more than r²SCAN's do, so it probably exaggerates differences between layers. The slab's free faces can set its gap. The melt's height is fixed by an assumed volume for each oxide, which the added thickness mostly repeats.", "note": "This is one small glass. Its step scatters from glass to glass by 0.6 to 1.2 V, depending on the layer, so only the mean of many is a prediction. A state's shares are as our DFT code divides it among the atoms, and another division would give other shares.", "caution": "Some of these results are doubtful; see the notes after them.", "zero_of_the_shifts": "The blank only adds HfO₂ to HfO₂, which should shift nothing, yet its vacuum step lies 0.26 ± 0.05 V from that of the stack with no layer, for an unknown cause. So the zero of these shifts is unsure by about that much, and those from the blank were mostly more negative than the measured ones.", "threshold_shift_of_all_cells_V": {"mean": -0.38, "standard_error": 0.07, "cells": 128, "mean_from_the_stack_with_no_layer": -0.116}, "r2SCAN": {"vacuum_step_hafnia_less_silica_eV": -1.331, "slab_gap_eV": 4.251, "highest_filled_state_shares": {"O": 0.93, "Si": 0.03, "Hf": 0.0, "Lu": 0.04, "Dy": 0.0}, "lowest_empty_state_shares": {"O": 0.4, "Si": 0.0, "Hf": 0.6, "Lu": 0.0, "Dy": 0.0}, "threshold_shift_V": -0.087, "largest_force_left_eV_per_angstrom": 0.458, "dopants": {"Dy": {"effective_coordination_number": 5.37, "oxygen_bond_angstrom": 2.285, "share_of_its_oxygens_on_Si": 0.78, "share_of_its_oxygens_on_Hf": 0.48}, "Lu": {"effective_coordination_number": 5.49, "oxygen_bond_angstrom": 2.211, "share_of_its_oxygens_on_Si": 0.64, "share_of_its_oxygens_on_Hf": 0.45}}, "Si_O_Si_bridges": 37, "oxygens_on_one_Si": 23, "O_O_bonds": 0}, "structure_from_the_learned_potentials": {"cell_angstrom": [10.5, 10.5, 29.0], "elements": "O O O O O O Si O O O O O Si Si O O Si O O Si O O Si Si O O O Si O Si Si O O O O O Si O O O Si O O Si Si Si O Si Si Si Si Si O O Si Si O O O O O Si O O Si O O O O O O O Hf O Hf Hf O Hf Hf Hf O Hf O O O O O O O Hf Hf O Hf Hf O O O O Hf O O O Hf O O O O Hf O O O O O Hf O O O Hf Hf Hf O Hf O O O Hf Hf O O O O O O O O O O Hf Hf O O O Hf O O O O Lu O Lu O O Dy O O O Dy O Dy Dy O Dy Dy O", "tags": "11011101000011110100001111110101011001101010001011111001111110011000000121112121222212212121211121221121211211122111211112222122112212222121112211111111111111111111", "positions_angstrom": [[4.51, 7.622, 15.413], [2.688, 0.484, 12.541], [5.738, 10.232, 6.113], [5.833, 5.538, 16.418], [8.321, 8.826, 17.751], [4.671, 1.936, 10.105], [6.43, 6.566, 7.342], [0.088, 6.731, 12.16], [1.25, 0.537, 7.226], [0.655, 1.933, 5.106], [3.642, 8.702, 6.552], [6.142, 5.999, 8.863], [7.456, 4.332, 12.736], [4.942, 6.533, 9.851], [10.058, 1.331, 8.921], [2.519, 8.509, 14.352], [0.728, 7.141, 7.743], [2.232, 1.92, 9.262], [9.621, 7.134, 5.196], [8.644, 1.46, 8.081], [10.139, 5.967, 7.5], [3.02, 0.403, 5.434], [5.805, 4.281, 15.42], [10.1, 2.544, 16.762], [3.533, 8.457, 12.032], [1.694, 5.016, 15.363], [9.09, 7.949, 10.823], [3.801, 7.564, 13.911], [0.461, 9.756, 5.001], [5.214, 8.61, 11.902], [0.999, 1.764, 8.263], [5.704, 7.717, 10.68], [2.16, 6.698, 7.09], [0.841, 7.332, 9.389], [2.447, 3.287, 13.458], [4.944, 6.432, 6.627], [1.363, 0.512, 5.61], [7.625, 2.495, 8.875], [8.816, 3.489, 12.946], [7.773, 0.113, 7.855], [3.569, 0.998, 9.374], [8.379, 9.39, 5.684], [5.679, 10.11, 12.01], [7.14, 9.61, 6.741], [4.124, 10.233, 6.491], [3.674, 7.267, 7.262], [1.212, 2.266, 16.465], [10.28, 2.947, 6.091], [0.236, 7.787, 10.814], [8.881, 7.004, 12.177], [9.299, 7.79, 16.986], [2.851, 4.596, 14.279], [7.744, 1.422, 14.178], [0.056, 8.493, 7.147], [9.87, 8.713, 5.694], [2.532, 9.717, 11.587], [1.053, 9.066, 11.398], [1.8, 7.312, 16.634], [6.779, 4.858, 14.15], [3.04, 6.126, 13.556], [6.405, 3.408, 11.895], [9.252, 5.818, 6.144], [8.962, 2.128, 6.629], [5.368, 7.642, 13.233], [9.093, 2.387, 14.111], [9.746, 4.379, 5.5], [3.961, 7.389, 8.857], [6.796, 8.162, 7.405], [7.65, 5.815, 6.549], [4.055, 0.388, 7.984], [0.745, 3.134, 7.406], [3.174, 10.151, 10.176], [5.199, 6.647, 22.469], [10.386, 1.825, 18.393], [3.237, 8.668, 16.626], [8.549, 5.416, 18.518], [5.198, 2.763, 23.942], [7.102, 8.148, 19.897], [3.449, 4.059, 23.572], [1.673, 0.73, 18.06], [1.699, 2.764, 23.945], [6.95, 9.31, 23.57], [10.449, 0.28, 22.184], [6.949, 2.81, 21.988], [10.103, 8.498, 15.771], [5.201, 8.015, 23.94], [5.199, 10.456, 23.994], [4.309, 4.214, 14.834], [3.447, 2.808, 21.987], [6.11, 0.863, 15.569], [3.449, 9.31, 23.57], [8.648, 9.367, 20.241], [6.947, 4.059, 23.572], [10.454, 3.089, 19.955], [3.089, 9.67, 18.663], [9.466, 3.288, 15.409], [3.449, 0.282, 22.18], [8.734, 4.179, 20.091], [8.697, 6.646, 22.47], [10.452, 8.06, 21.984], [3.98, 7.216, 18.11], [8.652, 1.673, 20.348], [10.449, 9.307, 23.571], [1.686, 1.71, 20.293], [3.45, 5.532, 22.183], [2.129, 10.362, 16.299], [5.158, 1.65, 20.371], [1.698, 6.646, 22.468], [6.228, 2.847, 15.947], [10.051, 4.084, 17.721], [5.192, 4.122, 20.037], [8.699, 8.014, 23.941], [8.698, 10.456, 23.999], [6.919, 2.855, 19.846], [3.545, 4.489, 18.139], [6.986, 4.17, 18.286], [10.45, 2.807, 21.99], [4.949, 0.436, 18.705], [10.36, 8.211, 19.888], [3.344, 3.191, 19.818], [0.377, 9.779, 18.784], [5.2, 1.396, 22.47], [3.45, 8.059, 21.985], [1.699, 5.205, 23.995], [5.198, 5.206, 23.997], [5.28, 5.507, 18.49], [1.699, 1.396, 22.472], [8.7, 2.765, 23.945], [6.959, 6.735, 18.501], [5.184, 6.81, 20.356], [8.695, 5.205, 23.998], [6.948, 5.532, 22.182], [1.732, 7.311, 20.215], [6.952, 8.06, 21.984], [1.698, 8.014, 23.939], [6.951, 0.284, 22.182], [1.7, 10.455, 23.998], [3.62, 8.094, 19.862], [10.448, 4.06, 23.574], [5.435, 9.325, 19.798], [4.972, 10.213, 16.828], [8.767, 6.797, 20.302], [8.701, 1.397, 22.473], [10.447, 5.532, 22.184], [1.552, 4.285, 19.742], [10.176, 6.971, 18.173], [8.535, 6.503, 16.363], [8.808, 0.31, 18.584], [6.786, 1.272, 18.376], [6.064, 3.578, 9.803], [7.943, 5.694, 11.936], [10.305, 1.298, 13.854], [6.761, 7.309, 15.154], [8.514, 7.768, 13.533], [4.548, 5.15, 10.495], [3.437, 1.786, 18.337], [4.837, 1.556, 12.382], [7.028, 9.533, 15.196], [2.04, 1.387, 14.526], [0.929, 7.014, 14.65], [9.231, 1.049, 16.498], [9.016, 10.078, 14.677], [1.64, 5.36, 17.644], [4.555, 1.134, 14.444]]}, "structure_after_r2SCAN": {"cell_angstrom": [10.5, 10.5, 29.0], "elements": "O O O O O O Si O O O O O Si Si O O Si O O Si O O Si Si O O O Si O Si Si O O O O O Si O O O Si O O Si Si Si O Si Si Si Si Si O O Si Si O O O O O Si O O Si O O O O O O O Hf O Hf Hf O Hf Hf Hf O Hf O O O O O O O Hf Hf O Hf Hf O O O O Hf O O O Hf O O O O Hf O O O O O Hf O O O Hf Hf Hf O Hf O O O Hf Hf O O O O O O O O O O Hf Hf O O O Hf O O O O Lu O Lu O O Dy O O O Dy O Dy Dy O Dy Dy O", "tags": "11011101000011110100001111110101011001101010001011111001111110011000000121112121222212212121211121221121211211122111211112222122112212222121112211111111111111111111", "positions_angstrom": [[5.11, 7.172, 15.667], [2.731, 0.243, 12.676], [5.738, 10.232, 6.113], [6.44, 5.078, 16.713], [9.101, 8.735, 17.438], [4.675, 1.892, 10.15], [6.43, 6.566, 7.342], [0.429, 6.423, 12.174], [1.25, 0.537, 7.226], [0.655, 1.933, 5.106], [3.642, 8.702, 6.552], [6.142, 5.999, 8.863], [7.71, 3.88, 12.925], [4.954, 6.517, 9.858], [10.059, 1.333, 8.918], [3.072, 8.104, 14.585], [0.728, 7.141, 7.743], [2.262, 1.995, 9.208], [9.621, 7.134, 5.196], [8.644, 1.46, 8.081], [10.139, 5.967, 7.5], [3.02, 0.403, 5.434], [6.16, 3.841, 15.72], [10.668, 2.286, 17.013], [3.541, 8.336, 11.832], [1.996, 4.539, 15.249], [9.19, 7.565, 11.095], [4.346, 7.156, 14.232], [0.461, 9.756, 5.001], [5.185, 8.535, 11.901], [0.999, 1.764, 8.263], [5.756, 7.647, 10.698], [2.16, 6.698, 7.09], [0.835, 7.28, 9.397], [3.244, 2.869, 13.526], [4.944, 6.432, 6.627], [1.363, 0.512, 5.61], [7.638, 2.487, 8.891], [9.038, 2.99, 13.206], [7.773, 0.113, 7.855], [3.551, 1.015, 9.37], [8.379, 9.39, 5.684], [5.632, 10.046, 11.972], [7.14, 9.61, 6.741], [4.124, 10.233, 6.491], [3.674, 7.267, 7.262], [1.799, 2.043, 16.708], [10.28, 2.947, 6.091], [0.332, 7.584, 10.902], [9.213, 6.511, 12.373], [10.009, 7.43, 17.105], [3.356, 4.194, 14.424], [8.192, 0.992, 14.602], [0.056, 8.493, 7.147], [9.87, 8.713, 5.694], [2.536, 9.594, 11.576], [1.049, 8.926, 11.465], [2.436, 6.708, 16.757], [7.0, 4.391, 14.346], [3.664, 5.716, 13.759], [6.573, 3.111, 12.041], [9.252, 5.818, 6.144], [8.962, 2.128, 6.629], [5.53, 7.646, 13.246], [9.491, 1.979, 14.411], [9.746, 4.379, 5.5], [3.961, 7.389, 8.857], [6.796, 8.162, 7.405], [7.65, 5.815, 6.549], [4.055, 0.388, 7.984], [0.745, 3.134, 7.406], [3.005, 10.237, 10.177], [5.786, 6.306, 22.788], [11.027, 1.527, 18.685], [3.738, 8.193, 16.888], [9.151, 5.117, 18.787], [5.785, 2.422, 24.262], [7.572, 7.734, 20.261], [4.035, 3.718, 23.892], [2.259, 0.364, 18.348], [2.286, 2.423, 24.264], [7.536, 8.969, 23.889], [11.036, -0.06, 22.503], [7.535, 2.469, 22.307], [10.836, 7.986, 15.819], [5.788, 7.674, 24.259], [5.785, 10.115, 24.314], [4.56, 3.941, 15.455], [4.033, 2.468, 22.307], [6.396, 0.381, 15.545], [4.035, 8.969, 23.889], [9.139, 8.934, 20.293], [7.533, 3.718, 23.892], [11.073, 2.735, 20.281], [3.64, 9.292, 18.922], [9.935, 2.944, 15.65], [4.035, -0.059, 22.5], [9.365, 3.825, 20.339], [9.283, 6.305, 22.79], [11.039, 7.719, 22.303], [4.571, 6.882, 18.392], [9.274, 1.309, 20.677], [11.036, 8.966, 23.89], [2.293, 1.367, 20.639], [4.036, 5.191, 22.502], [2.602, 9.949, 16.585], [5.708, 1.303, 20.668], [2.285, 6.305, 22.787], [6.488, 2.346, 16.151], [10.608, 3.784, 17.914], [5.79, 3.786, 20.35], [9.286, 7.674, 24.26], [9.285, 10.115, 24.318], [7.528, 2.516, 20.16], [4.204, 4.101, 18.408], [7.586, 3.87, 18.618], [11.036, 2.466, 22.31], [5.565, 0.103, 18.947], [10.949, 7.845, 20.192], [3.958, 2.819, 20.119], [0.972, 9.454, 19.151], [5.786, 1.055, 22.789], [4.036, 7.718, 22.305], [2.285, 4.864, 24.315], [5.785, 4.865, 24.316], [5.874, 5.149, 18.776], [2.285, 1.055, 22.791], [9.287, 2.424, 24.264], [7.563, 6.498, 18.709], [5.77, 6.466, 20.657], [9.282, 4.864, 24.318], [7.534, 5.191, 22.502], [2.31, 6.987, 20.557], [7.539, 7.719, 22.304], [2.285, 7.673, 24.258], [7.538, -0.057, 22.501], [2.286, 10.114, 24.317], [4.178, 7.752, 20.143], [11.034, 3.719, 23.893], [5.988, 8.983, 20.057], [5.482, 9.89, 17.062], [9.339, 6.425, 20.617], [9.287, 1.056, 22.792], [11.033, 5.191, 22.504], [2.155, 3.898, 19.893], [10.745, 6.737, 18.438], [9.161, 6.112, 16.659], [9.408, -0.0, 18.851], [7.398, 0.955, 18.758], [6.121, 3.523, 9.947], [8.274, 5.194, 12.104], [10.713, 0.893, 14.207], [7.38, 6.862, 15.471], [8.96, 7.029, 13.854], [4.619, 5.115, 10.524], [4.011, 1.413, 18.63], [4.766, 1.45, 12.42], [7.408, 9.085, 15.302], [2.464, 0.931, 14.786], [1.444, 6.587, 14.632], [9.845, 0.797, 16.845], [9.456, 9.734, 15.319], [2.288, 4.679, 17.585], [4.804, 0.684, 14.496]]}, "notes_on_the_results": {"known_limit": "Where our DFT code holds a lanthanide's 4f shell in the core, it uses pslibrary's PAW files with an added f projector. That projector was set by agreement with VASP, so a repeat in VASP isn't wholly independent. "}, "run_times": ["melt and quench of 2 cells with the learned potential PET-MAD, 64 runs (164 atoms): 1,991 to 6,834 s each on 4 vCPUs (AMD EPYC, Intel Xeon).", "r²SCAN relaxation in our DFT code, 128 runs (164 atoms): 151 to 884 s each on 16 vCPUs (AMD EPYC, Intel Xeon).", "HSE06 single point in our DFT code, 4 runs (164 atoms): 485 to 964 s each on 16 vCPUs (AMD EPYC, Intel Xeon)."]}